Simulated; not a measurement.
{"formula": "Pb2ZrTiO6", "space_group": "Cm", "property": "elastic stiffness", "method": {"name": "r²SCAN, from the stresses under small strains with the atoms relaxed, at 0 K", "program": "dft", "known_error": "In our tests of r²SCAN on semiconductors and insulators without moments, the bulk modulus was typically 6% from the measured one (167 crystals), and the shear modulus 4%, mostly too high (57)."}, "notes": ["The values leave out spin–orbit coupling.", "The remaining notes are on the crystal's structure and ground state.", "In a wide-gap oxide of Ti, V, Nb, Ta, Mo or W, the gap in r²SCAN is typically 0 to 15% below the measured edge of absorption, by our tests.", "With spin–orbit coupling a gap in r²SCAN is usually too narrow, so it needn't be nearer the real one than the gap without."], "caution": "Some of these results are doubtful; see the notes after them.", "structure": {"cell": {"a": 5.962, "b": 5.804, "c": 7.983, "beta": 90.44}, "sites": [["Pb", "2a", 0, 0, 0], ["Pb", "2a", 0.001, 0, 0.5207], ["Zr", "2a", 0.4454, 0, 0.2727], ["Ti", "2a", 0.4693, 0, 0.7731], ["O", "2a", 0.3984, 0, 0.0136], ["O", "2a", 0.4001, 0, 0.5399], ["O", "4b", 0.1559, 0.2506, 0.7797], ["O", "4b", 0.1641, 0.2363, 0.2844]], "relaxed_in": "r²SCAN", "starting_structure": "a calculated one from the Alexandria database"}, "values": {"bulk_modulus_GPa": null, "shear_modulus_GPa": null, "young_modulus_GPa": null, "poisson_ratio": null, "elastically_stable": null, "elastic_constants_GPa": null, "density_g_per_cm3": 7.81}, "ground_state": {"method": "r²SCAN", "program": "dft", "energy_above_hull_meV_per_atom": 29, "magnetic_order": "none"}, "notes_on_the_results": {"notes": ["A strain of about 1% moves atoms by up to 0.23 Å, too far for the stresses to be taken as linear in it, so there are no reliable elastic constants. The crystal is very soft along that motion, or unstable. Atoms of the site Pb1, counting that element's sites in the structure's order, move furthest, one of them roughly along c, under the strain ε₅ = +1.5%, ε₆ = −1.5% (x along a and y in the plane of a and b).", "A linear fit to the stresses all the same gives, in GPa, C₁₁ = 146, C₁₂ = 55.3, C₁₃ = 99.2, C₂₂ = 227, C₂₃ = 95.7, C₃₃ = 216, C₄₄ = 72.4, C₅₅ = 33.6, C₆₆ = 11.4, C₁₅ = −2.9, C₂₅ = 5.9, C₃₅ = 15.1, C₄₆ = 5.5 (atoms relaxed under strains of about 1%, x along a and y in the plane of a and b). Hill's mean of those gives a bulk modulus of 117 GPa and a shear modulus of 37.0 GPa. These numbers may be far off, and don't count as results.", "The remaining notes are on the crystal's structure and ground state.", "Another structure of this formula, one from the Materials Project in space group P4mm, lies 8 meV per atom below the crystal."]}, "run_times": {"this_property": ["r²SCAN relaxation in a fixed cell for the elastic constants, 8 runs (10 atoms, 128 k-points): from 15 s (6 steps) to 52 s (9 steps) on 16 vCPUs, summing to 3.3 min."]}}